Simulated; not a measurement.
{"material": "amorphous In₁₆As₇Se₇₇", "nominal_atomic_percent": {"As": 7.0, "In": 16.0, "Se": 77.0}, "how_its_cells_were_made": "A learned potential (a NEP) cooled 6 melts of about 100 atoms (starting temperature 1200 K) at 0.7 K/ps, under 0.3 GPa, and another, PET-MAD, annealed them. VASP, in r²SCAN+rVV10 without spin, then relaxed each glass's atoms and volume at 0 K. The melts were cooled under a load, which was chosen to bring six trial glasses near their measured densities. So fast a quench leaves more disorder than a real glass has, and the composition may really crystallise or unmix.", "cell": "Number 2 of 6. One cell's values scatter about the glass's.", "atoms_in_the_cell": {"As": 7, "In": 17, "Se": 79}, "structure": {"method": "A learned potential's quench, last relaxed in r²SCAN+rVV10 by our DFT code.", "cubic_cell_side_angstrom": 14.266, "positions_angstrom": {"As": [[7.43, 5.82, 10.53], [2.47, 7.56, 1.69], [6.88, 11.18, 6.02], [13.36, 5.07, 1.94], [11.01, 1.5, 1.89], [6.37, 2.6, 11.69], [1.16, 3.22, 13.58]], "In": [[1.14, 1.21, 6.4], [0.23, 9.39, 4.29], [13.75, 5.15, 5.76], [11.8, 1.99, 7.05], [6.17, 7.26, 3.35], [0.01, 3.6, 9.05], [3.9, 7.23, 9.74], [8.66, 0.32, 4.76], [4.09, 0.3, 9.68], [10.42, 1.95, 11.11], [4.98, 0.04, 5.51], [11.57, 5.56, 12.28], [8.02, 2.49, 7.79], [6.55, 12.29, 2.73], [12.77, 13.03, 4.28], [6.55, 6.68, 7.06], [3.17, 7.02, 5.64]], "Se": [[4.77, 12.62, 0.46], [2.05, 12.88, 3.38], [5.43, 2.4, 6.84], [10.49, 5.86, 0.42], [6.91, 4.96, 4.82], [2.26, 9.24, 9.45], [3.49, 10.41, 7.87], [6.52, 0.61, 3.29], [12.83, 12.83, 11.34], [8.31, 3.77, 2.36], [5.42, 0.62, 13.98], [14.16, 12.68, 2.03], [3.07, 13.87, 7.43], [10.71, 8.86, 11.8], [5.36, 8.53, 5.53], [13.59, 7.17, 12.76], [1.46, 5.24, 10.46], [0.12, 7.3, 2.15], [8.24, 11.73, 0.61], [8.86, 10.2, 11.31], [13.88, 1.05, 8.64], [10.26, 6.91, 10.47], [5.91, 8.9, 1.26], [8.38, 5.04, 8.43], [13.38, 11.87, 7.64], [3.81, 9.32, 12.87], [0.03, 7.1, 10.53], [2.51, 9.56, 2.97], [6.49, 7.92, 9.48], [10.34, 13.61, 2.98], [0.56, 1.94, 1.27], [12.15, 4.58, 7.77], [7.51, 13.43, 6.82], [8.16, 9.18, 0.68], [4.48, 2.24, 1.14], [8.54, 3.6, 11.91], [3.6, 5.99, 3.23], [1.51, 9.87, 13.32], [4.31, 12.24, 10.87], [1.55, 3.81, 6.57], [11.43, 12.35, 6.49], [4.82, 11.73, 4.73], [0.99, 3.78, 2.65], [5.33, 4.46, 10.58], [11.7, 9.63, 1.45], [8.87, 7.52, 3.54], [8.34, 10.95, 4.17], [12.57, 3.29, 11.53], [0.9, 12.42, 10.8], [6.49, 11.92, 13.27], [1.38, 1.23, 12.21], [10.12, 14.23, 12.8], [8.38, 6.56, 14.06], [5.39, 11.25, 9.04], [12.77, 9.67, 8.64], [6.89, 4.93, 0.99], [10.02, 0.95, 8.75], [2.67, 0.81, 4.08], [9.51, 2.63, 5.54], [4.97, 3.65, 4.85], [6.68, 1.03, 9.84], [12.51, 11.06, 12.8], [2.9, 2.32, 10.75], [3.87, 7.06, 12.41], [11.98, 0.59, 14.12], [9.42, 11.27, 9.27], [4.12, 5.62, 7.65], [9.09, 9.58, 7.71], [1.67, 12.17, 13.0], [11.38, 8.78, 7.1], [0.68, 7.58, 6.21], [11.95, 9.86, 3.76], [12.01, 5.27, 3.87], [13.2, 1.34, 4.87], [9.1, 7.02, 5.78], [8.97, 2.01, 0.8], [0.78, 11.89, 5.55], [3.47, 3.82, 14.03], [11.96, 11.96, 0.73]]}}, "density": {"method": "The volume that VASP's r²SCAN+rVV10 gave after the learned potential's quench.", "known_error": "It was about 4% under the measured density in 32 chalcogenide glasses and films.", "g_per_cm3": 4.98}, "thermal_conductivity": {"method": "Calculated by the harmonic theory of Allen and Feldman, in r²SCAN+rVV10 without spin, by our plane-wave PAW DFT code. That relaxed the cell's atoms again at its volume, to 0.003 eV/Å, and found its force constants by perturbation theory, at 300 eV and Γ. They were interpolated to 4×4×4 wavevectors. The long-ranged forces of the Born charges are left out in this cell, where the filled and empty levels at that k-point, which may be a defect's, lie within 0.5 eV, and the levels there are smeared by 0.05 eV. A mode's diffusivity sums its couplings to the others by the heat flux, and we gave that sum's delta function a Gaussian's standard deviation of 0.35 meV, which is four spacings of the lower half of the modes. The modes have Bose–Einstein statistics, and the structure is frozen at every temperature. Anharmonicity, the long free paths of sound waves, any electrons' heat and a film's interfaces are left out.", "known_error": "It usually reads low, and it failed its check on changes. For about 35 chalcogenide glasses and films at room temperature, it gave a median of about 0.75 of the measured value, and 0.6 to 1.15 for eight in ten. Most bulk selenides read about 0.7, as did Ge₂Sb₂Te₅, the best-measured film, while one laboratory's films and two Te-rich glasses mostly read high. It followed the changes among bulk Ge–Ga–Se glasses, but among like tellurides it did worse than assuming none. Other temperatures are unchecked, and many such glasses soften or crystallise below 600 K.", "at_300_k_w_per_m_k": 0.151, "along_x_y_and_z_at_300_k_w_per_m_k": [0.152, 0.161, 0.14], "by_temperature_w_per_m_k": {"100 K": 0.138, "150 K": 0.145, "200 K": 0.149, "250 K": 0.15, "300 K": 0.151, "400 K": 0.152, "500 K": 0.152, "600 K": 0.153}}, "run_times": ["r²SCAN+rVV10 relaxation, perturbation theory and Allen–Feldman sums in our DFT code (103 atoms): 1,239 s on 16 vCPUs (AMD EPYC)."]}